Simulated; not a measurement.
{"formula": "Y2W3O12", "space_group": "Pbcn", "property": "surface energy and band edges", "of": {"face": "(0 1 1)", "termination": "O (out of 3 O), with O at 0.34 Å, WO at 1.19 Å, O at 1.30 Å, O at 1.68 Å, O at 1.78 Å, 2 O (out of 3 O) at 2.21 Å and O at 2.57 Å beneath it as cut"}, "method": {"name": "r²SCAN on a slab, with HSE06 for the band edges that are marked so", "program": "dft", "known_error": "In our tests on ten faces, ionisation energies were on average 0.4 eV off in HSE06 and 0.8 in r²SCAN, and up to 1.1 and 1.7 too low (MgO), and seven faces' affinities 0.3 and 0.4 eV off on average, and up to 0.9 and 1.2; the surface energy is untested."}, "notes": ["The band edges are the crystal's own, and leave out the face's states in the gap.", "The cut isn't flat, but goes round some atoms.", "The cut breaks 6.0 Y–O (2.23 to 2.27 Å) bonds per nm², for the two new faces together.", "The slab is bare and stoichiometric. A learned potential (PET-OMat) chose its cut and starting positions, from which r²SCAN relaxed it, with its middle held. A reconstruction may have been missed.", "The values leave out spin–orbit coupling.", "The remaining notes are on the crystal's structure and ground state.", "A real form can lie above another if it is made at high pressure or temperature. DFT can also misrank two forms, as r²SCAN puts rutile above anatase, and hcp Co above bcc.", "In a wide-gap oxide of Ti, V, Nb, Ta, Mo or W, the gap in r²SCAN is typically 0 to 15% below the measured edge of absorption, by our tests."], "caution": "Some of these results are doubtful; see the notes after them.", "values": {"surface_energy_J_per_m2": 0.63, "ionisation_energy_eV": 8.74, "electron_affinity_eV": 3.64, "ionisation_energy_hse06_eV": 9.53, "electron_affinity_hse06_eV": 3.35, "gap_at_face_eV": 3.85, "filled_surface_states_above_valence_top_eV": 1.25, "tensile_surface_stress_averaged_over_directions_N_per_m": 1.0, "outer_atoms_move_out_from_slab_middle_A": {"O": -1.84}}, "structure": {"cell": {"a": 14.05, "b": 10.05, "c": 10.158}, "sites": [["Y", "8d", 0.1179, 0.2508, 0.032], ["W", "4c", 0, 0.5256, 0.25], ["W", "8d", 0.143, 0.1085, 0.3844], ["O", "8d", 0.0329, 0.1802, 0.431], ["O", "8d", 0.0616, 0.3727, 0.8646], ["O", "8d", 0.0831, 0.4232, 0.1662], ["O", "8d", 0.139, 0.0658, 0.9121], ["O", "8d", 0.1627, 0.1394, 0.2145], ["O", "8d", 0.236, 0.18, 0.4794]], "relaxed_in": "r²SCAN", "starting_structure": "a calculated one from the Materials Project", "slab": {"atoms": 204, "thickness_A": 21.4, "surface_cell": {"a": 14.05, "b": 14.29, "gamma": 90.0}}}, "ground_state": {"method": "r²SCAN", "program": "dft", "energy_above_hull_meV_per_atom": 17, "magnetic_order": "none"}, "notes_on_the_results": {"notes": ["Relaxing moves O atoms by up to 2.4 Å, so the values are of a face that has rearranged, and may no longer end as it was cut.", "Another cut of this face gives 0.56 J/m².", "The remaining notes are on the crystal's structure and ground state.", "The crystal lies 17 meV per atom above another structure of this formula, one built by analogy in space group C2/c."]}, "run_times": {"this_property": ["The learned potential PET-OMat, first guess at the structure, which DFT may not use (68 atoms): 18 s on 4 vCPUs (AMD EPYC).", "The learned potential PET-OMat, screening and relaxations of candidate slabs, 6 runs: from 8 s (at most 128 atoms) to 22 min (at most 200 atoms, 8 faces) on 16 vCPUs, summing to 46 min.", "r²SCAN relaxation in a fixed cell, 8 runs (4 k-points, cell with vacuum): from 66 s (68 atoms, 7 steps) to 13 min (204 atoms, 13 steps) on 16 vCPUs (AMD EPYC), summing to 51 min.", "r²SCAN single point, 15 runs: from 20 s (68 atoms, 12 k-points) to 4.0 min (204 atoms, 4 k-points, cell with vacuum) on 16 vCPUs (AMD EPYC), summing to 21 min.", "r²SCAN single point with band energies, 5 runs (4 k-points): from 15 s (68 atoms, bands at 1 k-point) to 9.6 min (204 atoms, bands at 14 k-points, cell with vacuum) on 16 vCPUs (AMD EPYC), summing to 29 min.", "HSE06 single point with band energies (68 atoms, 4 k-points, bands at 3 k-points): 72 s on 32 vCPUs (AMD EPYC).", "HSE06 single point (68 atoms, 4 k-points, cell with vacuum): 76 min on 16 vCPUs (AMD EPYC).", "HSE06 single point, 3 runs (136 atoms, cell with vacuum): from 42 min to 69 min (both of those: 1 k-point) on 32 vCPUs, summing to 2.8 h.", "Together these used 149 vCPU-hours.", "These runs were for 4 cuts of its faces together."]}}